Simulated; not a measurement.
{"formula": "CsIn(HPO4)2", "space_group": "P-1", "property": "dielectric response", "method": {"name": "r²SCAN perturbation theory, at 0 K", "program": "dft"}, "notes": ["Any group that turns in the real crystal, and would add to the static permittivity, is held here in one orientation.", "The indices and the reflectance, at normal incidence, hold well below the gap and above the vibrations, and the polarisability is by Clausius and Mossotti's relation. A single permittivity is a mean over directions, and the single index and the reflectance follow from the mean electronic permittivity. The principal indices are listed lowest first, and the birefringence is their spread.", "Tensors have x along a and y in the plane of a and b, and a Born tensor is that of the atom at its site's listed position, with a row for each direction of the field. An element's sites are numbered in the structure's order.", "The listed frequencies are harmonic, at Γ and transverse, with each degenerate set given once. Stability away from Γ wasn't calculated.", "The remaining notes are on the crystal's structure and ground state.", "The gap in r²SCAN is typically 20 to 30% too narrow, by our tests."], "caution": "Some of these results are doubtful; see the notes after them.", "structure": {"cell": {"a": 7.411, "b": 9.13, "c": 9.836, "alpha": 65.46, "beta": 70.35, "gamma": 69.65}, "sites": [["Cs", "1a", 0, 0, 0], ["Cs", "2i", 0.1313, 0.1674, 0.5301], ["In", "1h", 0.5, 0.5, 0.5], ["In", "2i", 0.2982, 0.2834, 0.0501], ["H", "2i", 0.1155, 0.7299, 0.7438], ["H", "2i", 0.2292, 0.5443, 0.2814], ["H", "2i", 0.4339, 0.958, 0.7728], ["P", "2i", 0.0453, 0.4479, 0.7752], ["P", "2i", 0.409, 0.8796, 0.2331], ["P", "2i", 0.4092, 0.6546, 0.7833], ["O", "2i", 0.0559, 0.3772, 0.2144], ["O", "2i", 0.0974, 0.3195, 0.9238], ["O", "2i", 0.1034, 0.6194, 0.2549], ["O", "2i", 0.223, 0.7843, 0.7192], ["O", "2i", 0.2183, 0.4593, 0.6373], ["O", "2i", 0.2453, 0.0418, 0.2113], ["O", "2i", 0.3361, 0.5271, 0.9306], ["O", "2i", 0.3466, 0.748, 0.3854], ["O", "2i", 0.4039, 0.0784, 0.7574], ["O", "2i", 0.4471, 0.419, 0.3399], ["O", "2i", 0.4616, 0.8209, 0.0978], ["O", "2i", 0.4923, 0.2367, 0.1946]], "relaxed_in": "r²SCAN", "starting_structure": "a calculated one from the Open Quantum Materials Database"}, "values": {"static_permittivity": 7.22, "electronic_permittivity": 2.62, "ionic_permittivity": 4.6, "refractive_index": 1.62, "principal_refractive_indices": [1.61, 1.614, 1.635], "birefringence": 0.025, "reflectance_below_the_gap": 0.056, "electronic_polarisability_Å3_per_formula_unit": 15.5, "static_permittivity_tensor": [[7.37, 0.17, 0.11], [0.17, 7.49, 0.52], [0.11, 0.52, 6.81]], "electronic_permittivity_tensor": [[2.61, 0.01, 0], [0.01, 2.66, -0.03], [0, -0.03, 2.61]], "born_charges_e": [{"site": "Cs1", "mean": 1.38, "tensor": [[1.51, 0.2, -0.08], [0.15, 1.51, -0.13], [-0.06, -0.17, 1.11]]}, {"site": "Cs2", "mean": 1.37, "tensor": [[1.33, -0.02, 0.05], [-0.02, 1.31, -0.03], [0.01, -0.02, 1.48]]}, {"site": "In1", "mean": 3.57, "tensor": [[3.29, 0.11, -0.14], [-0.11, 3.36, 0.12], [-0.04, -0.2, 4.05]]}, {"site": "In2", "mean": 3.42, "tensor": [[3.2, -0.11, 0.14], [-0.09, 3.6, 0.07], [0.08, -0.05, 3.47]]}, {"site": "H1", "mean": 0.71, "tensor": [[1.23, 0.39, -0.22], [0.31, 0.51, -0.06], [-0.11, -0.02, 0.39]]}, {"site": "H2", "mean": 0.74, "tensor": [[1.27, -0.52, 0.26], [-0.33, 0.55, -0.08], [0.17, -0.09, 0.38]]}, {"site": "H3", "mean": 0.76, "tensor": [[0.36, 0.35, -0.05], [0.12, 1.59, -0.19], [0, -0.14, 0.33]]}, {"site": "P1", "mean": 3.44, "tensor": [[3.42, -0.34, 0], [-0.15, 3.41, -0.12], [-0.12, 0.17, 3.51]]}, {"site": "P2", "mean": 3.44, "tensor": [[2.89, 0.02, -0.05], [0.27, 3.9, -0.19], [0.09, -0.28, 3.53]]}, {"site": "P3", "mean": 3.46, "tensor": [[3.58, 0.34, -0.23], [0.31, 3.45, 0.02], [-0.16, 0.41, 3.36]]}, {"site": "O1", "mean": -1.79, "tensor": [[-1.53, 0.27, 0.2], [0.19, -2.43, -0.19], [0.14, -0.36, -1.4]]}, {"site": "O2", "mean": -1.65, "tensor": [[-1.56, 0.2, -0.6], [0.14, -1.39, 0.44], [-0.44, 0.42, -1.99]]}, {"site": "O3", "mean": -1.47, "tensor": [[-2.29, -0.09, -0.32], [-0.09, -1.17, -0.04], [-0.27, -0.08, -0.96]]}, {"site": "O4", "mean": -1.43, "tensor": [[-2.0, 0.26, -0.13], [0.18, -1.32, 0.23], [-0.19, 0.18, -0.99]]}, {"site": "O5", "mean": -1.71, "tensor": [[-1.87, 0.26, 0.83], [0.24, -1.2, -0.25], [0.77, -0.26, -2.07]]}, {"site": "O6", "mean": -1.73, "tensor": [[-1.36, 0.36, -0.04], [0.32, -2.46, 0.41], [-0.06, 0.47, -1.38]]}, {"site": "O7", "mean": -1.62, "tensor": [[-1.3, -0.36, 0.46], [-0.36, -1.56, 0.69], [0.36, 0.54, -1.99]]}, {"site": "O8", "mean": -1.7, "tensor": [[-1.14, 0.02, 0.15], [0.01, -1.75, 0.81], [0.16, 0.75, -2.21]]}, {"site": "O9", "mean": -1.48, "tensor": [[-1.85, -0.48, -0.04], [-0.5, -1.68, 0.1], [-0.07, 0.1, -0.92]]}, {"site": "O10", "mean": -1.76, "tensor": [[-1.62, 0.09, -0.07], [0.12, -1.77, -0.71], [0.03, -0.71, -1.91]]}, {"site": "O11", "mean": -1.64, "tensor": [[-1.07, 0.08, 0.05], [0.05, -1.86, -0.79], [-0.01, -0.67, -2.0]]}, {"site": "O12", "mean": -1.83, "tensor": [[-2.09, -0.87, -0.28], [-0.75, -2.17, -0.1], [-0.35, -0.18, -1.22]]}], "infrared_active_frequencies_cm-1": [37, 42, 46, 56, 71, 82, 88, 100, 113, 120, 128, 133, 141, 155, 160, 165, 172, 197, 197, 211, 222, 231, 250, 259, 280, 289, 332, 370, 388, 391, 402, 424, 443, 506, 520, 532, 535, 546, 558, 567, 575, 594, 710, 772, 785, 869, 898, 907, 982, 999, 1020, 1034, 1070, 1083, 1107, 1128, 1142, 1194, 1257, 1341, 3072, 3188, 3253], "permittivity_that_each_adds": [0.21, 0.47, 0.55, 0.23, 0.02, 0.14, 0.1, 0.02, 0.04, 0.05, 0.12, 0.11, 0.13, 0.4, 0.06, 0.08, 0.18, 0.11, 0.07, 0.11, 0.01, 0.05, 0.04, 0.23, 0.1, 0.02, 0.13, 0.01, 0.01, 0.01, 0.01, 0.01, 0.01, 0.07, 0.01, 0.01, 0.02, 0.02, 0.04, 0.01, 0.01, 0.02, 0.01, 0.02, 0.01, 0.04, 0.02, 0.02, 0.01, 0.04, 0.0, 0.13, 0.07, 0.03, 0.01, 0.04, 0.0, 0.03, 0.02, 0.01, 0.02, 0.02, 0.01], "other_optical_frequencies_cm-1": [45, 49, 68, 88, 89, 102, 109, 119, 124, 135, 141, 150, 157, 168, 174, 181, 197, 215, 223, 238, 266, 278, 288, 321, 375, 381, 398, 405, 425, 452, 508, 525, 532, 544, 551, 557, 569, 576, 590, 710, 774, 790, 869, 904, 905, 983, 1005, 1024, 1030, 1060, 1069, 1098, 1135, 1146, 1211, 1255, 1337, 3072, 3187, 3252], "highest_polar_longitudinal_frequency_cm-1": 3271}, "ground_state": {"method": "r²SCAN", "program": "dft", "energy_above_hull_meV_per_atom": 0, "magnetic_order": "none"}, "notes_on_the_results": {"notes": ["Of the 4.60 that the ions add to the mean permittivity, 0.55 comes from the vibration at 46 cm⁻¹ (kinetic energy 62% Cs, 19% O and 14% In), 0.47 from that at 42 cm⁻¹ (83% Cs) and 0.40 from that at 155 cm⁻¹ (72% O and 20% In). The lowest vibration that adds 0.1 or more is at 37 cm⁻¹ (93% Cs), and adds 0.21. The polar vibrations' mean frequency, weighted by what each adds and taken over inverse squares, is 73 cm⁻¹.", "The lowest optical vibration's kinetic energy is 93% Cs, and the highest one's 94% H.", "A proton lies in a short hydrogen bond, which harmonic vibrations describe poorly.", "The structure's symmetry forbids piezoelectricity."], "on_the_method": {"known_error": "In our tests against measurements, in r²SCAN, electronic permittivities of main-group and closed-shell compounds were typically 4% too high (65 crystals), and static ones under 20 were 4% off (85, mostly measured at room temperature), but no tested crystal was molecular or hydrogen-bonded."}}, "run_times": {"this_property": ["r²SCAN DFPT Γ-point phonons, permittivity and Born charges with their ground state (42 atoms, 3×3×3 k-mesh, further k-points of its own for the field's response): 3.1 min on 16 vCPUs (Intel Xeon)."]}}